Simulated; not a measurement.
{"property": "binding energies and charge levels of a defect pair", "host": "β-Si₃N₄", "formula": "Si3N4", "space_group": "P6_3/m", "defect": "C on a site of N next to Ge on a site of Si", "symbol": "C_N–Ge_Si", "method": "The defects' values and the gaps are calculated by DFT, and not measured. The main ones are the hybrid HSE06's, with PBE0's and r²SCAN's beside them where those were obtained. The program is the DFT code, a plane-wave PAW code, at 420 eV, with one mean-value k-point in each supercell. In every functional the cell is held at r²SCAN's lattice, and the host's sites and the distances between them are r²SCAN's. At each charge r²SCAN relaxed many starts in the small cell (sites, bonds made or broken, spins and random moves), and the best of those in the main cell. HSE06 then relaxed the best few at the charges that might be stable, with further starts where a carrier might settle on one atom. PBE0, whose gap is wider, relaxed HSE06's lowest states again. Charged cells have Kumagai and Oba's correction (Phys. Rev. B 89, 195205), by our own code, with the static permittivity. Band edges are the perfect crystal's in the same functional, a hybrid's from a coarse mesh plus r²SCAN's change to a fine one, and they aren't shifted to the measured gap. As a check of the size, r²SCAN's lowest structures were relaxed again in the large cell. There is no spin–orbit coupling, dispersion term or vibrational energy. Each run's spin is collinear and fixed. Open shells with no net spin were tried only on dangling bonds in a covalent crystal, or where some moments had turned over by themselves. Holes on separate anions were mostly tried only with parallel spins, so their net spin is undecided.", "known_error": "Against 60 measured levels of pairs, most of them in Si and none a deep one in an oxide, this method's HSE06 missed by 0.09 eV on average and by at most 0.42, so close levels or spins may be in the wrong order, and 14 of the 60 came out metastable or at or beyond a band's edge. Against 18 measured binding energies HSE06 missed by 0.21 eV on average and by at most 0.74, nearly always binding too strongly. Other functionals' values weren't checked against measurements. Levels in wide-gap oxides and nitrides are probably less sure, since they move with the share of exact exchange. The large cell moved about 95% of r²SCAN's levels and bindings by 0.09 eV or less, though it tends to move a layered host's further. Searching 61 defects again, with three times the random moves, found a lower state in HSE06 for 5 of them, by 0.2 to 0.5 eV, and at 7 of 183 stable charges.", "definitions": "The two parts are nearest neighbours of their kinds of site, and an interstitial lies beside its partner or on an atom beside it. A binding energy is the separate parts' energy less the pair's, so it's positive where they attract. At a fixed charge the parts share it in the cheapest way that their counted states allow, which may leave a hole (h⁺) or an electron (e⁻) to the crystal. At a given Fermi level each has its own stable charge, and electrons come and go at that level. A neutral defect is the lowest of its neutral state and its charged ones with their carriers given to the crystal, at the band's edge or self-trapped. Each charge has the lowest sites, shape and spin that were found for it, so a level may join states on unlike sites. Levels are thermodynamic. Stable charges, structures and unlabelled values are HSE06's. A level at or just beyond an edge is of a localised state, and may lie inside the real gap, above all where HSE06's is too narrow. Another functional's values are for the same charges, from its own valence band, and may lie outside its own gap. They're left out where no such state was obtained in it, or its lowest isn't counted. A state isn't counted if a carrier has over 30% of its weight spread on the far half of the atoms, so shallow, hydrogen-like levels are missing, and such a donor or acceptor shows as charged across the gap. Nor is one in which the host breaks down at an extreme charge, by joining its anions with more holes than the parts bring or by further atoms leaving their sites, though most that have a milder charge's shape do count, as do most pairs with v_O at +2. Such states weren't searched in full. A state's energy is its cell's less the perfect cell's, with its electrons exchanged at the valence band's top and no reservoir for its atoms. Its nearest atoms are in Å from its middle. An atom's moment is the spin in its share of the cell, which can be a neighbour's dangling bond's. A small v is a vacancy.", "notes_with_values_in_HSE06_unless_they_name_another_method": ["Some of these results are doubtful; see the notes after them."], "band_gap_eV": {"HSE06": 5.78, "PBE0": 6.54, "r2SCAN": 4.99}, "binding_energies": {"at_fixed_charge": [{"reaction": "C_N(+1) + Ge_Si(0) → C_N–Ge_Si(+1)", "binding_eV": {"HSE06": 0.3, "PBE0": 0.3, "r2SCAN": 0.3, "r2SCAN_in_the_large_cell": 0.31}}, {"reaction": "C_N(0) + Ge_Si(0) → C_N–Ge_Si(0)", "binding_eV": {"HSE06": 0.22, "PBE0": 0.22, "r2SCAN": 0.23, "r2SCAN_in_the_large_cell": 0.23}}, {"reaction": "C_N(-1) + Ge_Si(0) → C_N–Ge_Si(-1)", "binding_eV": {"HSE06": 0.23, "PBE0": 0.23, "r2SCAN": 0.24, "r2SCAN_in_the_large_cell": 0.23}}, {"reaction": "C_N(-1) + Ge_Si(-2) → C_N–Ge_Si(-3)", "binding_eV": {"HSE06": -1.01, "PBE0": -1.01, "r2SCAN": -1.01, "r2SCAN_in_the_large_cell": -1.04}}], "by_fermi_level_in_HSE06": [{"fermi_level": "the valence band's top", "reaction": "C_N(+1) + Ge_Si(0) → C_N–Ge_Si(+1)", "binding_eV": {"HSE06": 0.3}}, {"fermi_level": "mid-gap", "reaction": "C_N(-1) + Ge_Si(0) → C_N–Ge_Si(-1)", "binding_eV": {"HSE06": 0.23}}, {"fermi_level": "the conduction band's bottom", "reaction": "C_N(-1) + Ge_Si(-2) → C_N–Ge_Si(-3)", "binding_eV": {"HSE06": -1.01}}], "between_neutral_defects_in_HSE06": {"binding_eV": {"HSE06": 0.22}, "with_their_carriers_in_the_crystal": []}, "further_apart_in_r2SCAN": {"charge": -1, "about": "Some pairings beyond nearest neighbours, on the nearest pair's kinds of site, each relaxed once at its spin, with no search. A negative energy means that it's bound more strongly.", "pairings": [{"sites_apart_Å": 3.11, "energy_above_the_nearest_pair_eV": {"r2SCAN": 0.12}}, {"sites_apart_Å": 3.3, "energy_above_the_nearest_pair_eV": {"r2SCAN": 0.17}}, {"sites_apart_Å": 3.38, "energy_above_the_nearest_pair_eV": {"r2SCAN": 0.2}}, {"sites_apart_Å": 3.58, "energy_above_the_nearest_pair_eV": {"r2SCAN": 0.22}}]}}, "stable_charges_in_HSE06": [1, 0, -1, -3], "charge_transition_levels": [{"transition": "(+1/0)", "above_valence_band_eV": {"HSE06": 1.2, "PBE0": 1.58, "r2SCAN": 0.37, "r2SCAN_in_the_large_cell": 0.39}, "below_conduction_band_in_HSE06_eV": 4.57}, {"transition": "(0/-1)", "above_valence_band_eV": {"HSE06": 2.05, "PBE0": 2.44, "r2SCAN": 1.51, "r2SCAN_in_the_large_cell": 1.52}, "below_conduction_band_in_HSE06_eV": 3.72}, {"transition": "(-1/-3)", "above_valence_band_eV": {"HSE06": 5.36, "PBE0": 5.75, "r2SCAN": 4.65, "r2SCAN_in_the_large_cell": 4.67}, "below_conduction_band_in_HSE06_eV": 0.42}], "levels_of_metastable_charges_between": [{"transition": "(-2/-3)", "above_valence_band_eV": {"HSE06": 4.48, "r2SCAN": 3.77}, "below_conduction_band_in_HSE06_eV": 1.3}], "parts_alone": {"C_N": {"stable_charges_in_HSE06": [1, 0, -1], "charge_transition_levels": [{"transition": "(+1/0)", "above_valence_band_eV": {"HSE06": 1.13, "PBE0": 1.5, "r2SCAN": 0.3, "r2SCAN_in_the_large_cell": 0.31}, "below_conduction_band_in_HSE06_eV": 4.65}, {"transition": "(0/-1)", "above_valence_band_eV": {"HSE06": 2.06, "PBE0": 2.44, "r2SCAN": 1.51, "r2SCAN_in_the_large_cell": 1.52}, "below_conduction_band_in_HSE06_eV": 3.72}]}, "Ge_Si": {"stable_charges_in_HSE06": [0, -2], "charge_transition_levels": [{"transition": "(0/-2)", "above_valence_band_eV": {"HSE06": 4.74, "PBE0": 5.13, "r2SCAN": 4.03, "r2SCAN_in_the_large_cell": 4.03}, "below_conduction_band_in_HSE06_eV": 1.03}], "levels_of_metastable_charges_between": [{"transition": "(0/-1)", "above_valence_band_eV": {"HSE06": 5.65, "r2SCAN": 4.94}, "below_conduction_band_in_HSE06_eV": 0.13}, {"transition": "(-1/-2)", "above_valence_band_eV": {"HSE06": 3.84, "r2SCAN": 3.12}, "below_conduction_band_in_HSE06_eV": 1.94}]}}, "states": [{"method": "HSE06", "charge": 1, "stable_for_fermi_levels_eV": [0.0, 1.2], "net_spin_μB": 0, "structure": "One Ge lies on a 4-fold site of Si, with 3 N at 1.81 to 1.82 Å and 1 C at 1.95 Å. One C lies 0.67 Å from a 3-fold site of N, with 1 N at 1.65 Å, 2 Si at 1.90 Å and 1 Ge at 1.95 Å. Those two atoms are 1.95 Å apart.", "energy_eV": {"HSE06": -3521.854}, "of_which_Kumagai_Oba_correction_eV": 0.263, "nearest_atoms": ["Ge -0.74 0.56 -0.31", "C 0.74 -0.56 0.31", "N 0.69 -0.52 1.96", "N -0.86 1.60 1.17", "N -0.72 1.51 -1.86", "N -2.19 -0.54 -0.36", "Si 2.37 0.21 -0.28", "Si 0.49 -2.35 -0.28"]}, {"method": "HSE06", "charge": 0, "stable_for_fermi_levels_eV": [1.2, 2.05], "net_spin_μB": 1, "structure": "One Ge lies on a 4-fold site of Si, with 3 N at 1.82 to 1.83 Å and 1 C at 1.86 Å. One C lies on a 3-fold site of N, with 2 Si at 1.80 Å and 1 Ge at 1.86 Å. Those two atoms are 1.86 Å apart. Its largest moments, in μB, are 0.73 on C.", "energy_eV": {"HSE06": -3520.651}, "of_which_Kumagai_Oba_correction_eV": 0, "nearest_atoms": ["Ge -0.74 0.56 0.00", "C 0.74 -0.56 0.00", "Si 2.37 0.21 0.00", "Si 0.48 -2.35 0.00", "N -0.78 1.55 -1.53", "N -0.78 1.55 1.53", "N -2.22 -0.51 0.00"], "next_state_found": {"method": "HSE06", "higher_by_eV": {"HSE06": 0.09}, "net_spin_μB": 1, "structure": "One Ge lies on a 4-fold site of Si, with 3 N at 1.82 to 1.83 Å and 1 C at 1.86 Å. One C lies on a 3-fold site of N, with 2 Si at 1.80 Å and 1 Ge at 1.86 Å. Those two atoms are 1.86 Å apart. Its largest moments, in μB, are 0.77 on C."}}, {"method": "HSE06", "charge": -1, "stable_for_fermi_levels_eV": [2.05, 5.36], "net_spin_μB": 0, "structure": "One Ge lies on a 4-fold site of Si, with 1 C at 1.80 Å and 3 N at 1.84 to 1.85 Å. One C lies on a 3-fold site of N, with 2 Si at 1.73 Å and 1 Ge at 1.80 Å. Those two atoms are 1.80 Å apart.", "energy_eV": {"HSE06": -3518.6}, "of_which_Kumagai_Oba_correction_eV": 0.166, "nearest_atoms": ["Ge 0.00 0.49 0.76", "C 0.00 -0.49 -0.76", "Si 0.21 -2.21 -0.69", "Si 0.01 0.52 -2.16", "N 0.05 -0.47 2.33", "N -1.45 1.64 0.82", "N 1.45 1.64 0.79"]}, {"method": "HSE06", "charge": -2, "stable_for_fermi_levels_eV": null, "net_spin_μB": 1, "structure": "One C lies on a 3-fold site of N, with 2 Si at 1.73 Å and 1 Ge at 1.81 Å. One Ge lies on a 4-fold site of Si, with 1 C at 1.81 Å and 3 N at 1.84 to 1.86 Å. Those two atoms are 1.81 Å apart. Its largest moments, in μB, are 0.24 on Si and 0.24 on Si.", "energy_eV": {"HSE06": -3512.358}, "of_which_Kumagai_Oba_correction_eV": 0.688}, {"method": "HSE06", "charge": -3, "stable_for_fermi_levels_eV": [5.36, 5.78], "net_spin_μB": 0, "structure": "One Ge lies between the sites, with 1 C at 1.97 Å and 2 N at 2.00 Å. One C lies 0.30 Å from a 3-fold site of N, with 3 Si at 1.79 to 1.88 Å and 1 Ge at 1.97 Å. A 4-fold site of Si is empty, 1.55 Å from the Ge and 1.82 Å from the C. Those two atoms are 1.97 Å apart. Of the host's other atoms, these have drawn apart: Si–N from 1.73 to 2.80 Å.", "energy_eV": {"HSE06": -3507.881}, "of_which_Kumagai_Oba_correction_eV": 1.758, "nearest_atoms": ["Ge 0.51 0.88 0.00", "C -1.14 -0.21 0.00", "Si -1.90 0.44 -1.48", "Si -1.90 0.44 1.48", "N 0.50 -2.46 0.00", "N 1.48 0.00 -1.52", "N 1.48 0.00 1.52", "Si -1.06 -2.09 0.00"], "next_state_found": {"method": "HSE06", "higher_by_eV": {"HSE06": 0.45}, "net_spin_μB": 0, "structure": "One Ge lies between the sites, with 1 C at 1.92 Å and 2 N at 1.97 to 2.07 Å. One C lies on a 3-fold site of N, with 2 Si at 1.72 Å and 1 Ge at 1.92 Å. A 4-fold site of Si is empty, 1.60 Å from the Ge and 1.78 Å from the C. Those two atoms are 1.92 Å apart."}}, {"method": "HSE06", "charge": -4, "stable_for_fermi_levels_eV": null, "net_spin_μB": 1, "structure": "One Si lies between the sites, with 3 N at 1.59 to 1.81 Å and 1 C at 1.86 Å. One Ge lies between the sites, with 1 C at 2.01 Å, 2 N at 2.03 to 2.56 Å and 1 Si at 2.63 Å. One C lies on a 3-fold site of N, with 3 Si at 1.77 to 1.86 Å and 1 Ge at 2.01 Å. A 4-fold site of Si is empty, 2.17 Å from the Si, 1.77 Å from the Ge and 1.82 Å from the C. A 4-fold site of Si is empty, 1.01 Å from the Si, 4.43 Å from the Ge and 2.86 Å from the C. The two empty sites are 3.00 Å apart. Its largest moments, in μB, are 0.47 on Ge.", "energy_eV": {"HSE06": -3501.073}, "of_which_Kumagai_Oba_correction_eV": 3.114}], "search": {"charges_tried": [-5, -4, -3, -2, -1, 0, 1, 2, 3], "r2SCAN_relaxations_in_the_small_cell": 510, "r2SCAN_relaxations_in_the_main_cell": 47, "HSE06_relaxations": 17}, "host_crystal": {"lattice": "relaxed in r²SCAN", "primitive_cell_Å": ["0.0000 0.0000 -2.9056", "3.8027 -6.5865 0.0000", "-7.6055 0.0000 0.0000"], "atoms_Å": ["Si -4.0126 -3.9121 -2.1792", "Si 0.2099 -2.6744 -0.7264", "Si 1.3817 -5.4311 -0.7264", "Si -5.1844 -1.1554 -2.1792", "Si -2.2112 -1.5190 -2.1792", "Si -1.5916 -5.0676 -0.7264", "N -3.8027 -2.1955 -2.1792", "N 0.0000 -4.3910 -0.7264", "N -2.4278 -4.6168 -2.1792", "N -1.3750 -1.9697 -0.7264", "N -4.8211 -4.4109 -0.7264", "N 1.0184 -2.1756 -2.1792", "N 1.4094 -6.3806 -2.1792", "N -5.2121 -0.2059 -0.7264"], "static_permittivity_in_r2SCAN_xx_yy_zz": [7.7, 7.7, 7.7], "supercells": {"small": {"atoms": 84, "nearest_image_Å": 9.6}, "main": {"atoms": 168, "nearest_image_Å": 13.2, "matrix": [[0, 2, 1], [0, 1, -1], [-4, -1, 0]], "k_point": [0.105, -0.188, -0.292]}, "large": {"atoms": 336, "nearest_image_Å": 16.3}}}, "notes_on_the_results": {"notes_with_values_in_HSE06_unless_they_name_another_method": ["C_N–Ge_Si(-3) has more electrons than such parts usually hold, near the conduction band, so some may be the host's own."]}, "run_times": ["search of many r²SCAN relaxations, four at a time, in the small cell, 12 runs (84 atoms): 485 to 1,314 s each on 16 vCPUs (AMD EPYC).", "r²SCAN relaxation, in the main cell, 52 runs: 36 to 224 s each on 8 vCPUs (AMD EPYC, Intel Xeon).", "HSE06 band edges, in the primitive cell (14 atoms): 13 s on 32 vCPUs (AMD EPYC).", "r²SCAN band edges, in the primitive cell, 2 runs (14 atoms): 4 to 16 s each on 32 vCPUs (AMD EPYC).", "HSE06 relaxation, in the main cell, 18 runs: 5 to 15 s each on one H100.", "r²SCAN relaxation, in the large cell: 35 s on 32 vCPUs (AMD EPYC).", "r²SCAN relaxation, in the large cell, 4 runs: 5 to 7 s each on one H100.", "PBE0 relaxation, in the main cell, 5 runs: 5 to 7 s each on one H100.", "PBE0 band edges, in the primitive cell (14 atoms): 11 s on 32 vCPUs (AMD EPYC)."]}